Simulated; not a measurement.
{"formula": "RbAu(SeO4)2", "space_group": "C2/m", "property": "elastic stiffness", "method": {"name": "r²SCAN, from the stresses under strains of about 1% with the atoms relaxed, at 0 K", "program": "dft", "known_error": "In our tests of r²SCAN on semiconductors and insulators without moments, the bulk modulus was typically 6% from the measured one (167 crystals), and the shear modulus 4%, mostly too high (57)."}, "notes": ["The constants are the independent ones, in Voigt's notation, with x along a and y in the plane of a and b.", "The first three moduli are a polycrystal's, as Hill's means of Reuss's and Voigt's bounds, and they give the sound speeds and the Debye temperature. The hydrostatic bulk modulus is a single crystal's, in the limit of zero pressure. The minimum conductivity is Cahill's estimate of what vibrations alone would carry in the same solid fully disordered, at high temperature, and isn't the crystal's.", "An elastically stable crystal can still have unstable vibrations.", "The values leave out spin–orbit coupling.", "The remaining notes are on the crystal's structure and ground state.", "In our tests on compounds of Rh, Ir, Pd, Pt or Au with oxygen or a halogen, the gap in r²SCAN was typically 30 to 50% narrower than HSE06's, which may itself be too wide."], "caution": "Some of these results are doubtful; see the notes after them.", "structure": {"cell": {"a": 10.772, "b": 5.27, "c": 7.485, "beta": 116.6}, "sites": [["Rb", "2a", 0, 0, 0], ["Au", "2d", 0, 0.5, 0.5], ["Se", "4i", 0.1991, 0, 0.6552], ["O", "4i", 0.1739, 0, 0.4264], ["O", "4i", 0.3557, 0, 0.8302], ["O", "8j", 0.117, 0.2486, 0.7062]], "relaxed_in": "r²SCAN", "starting_structure": "a measured one from the Crystallography Open Database"}, "values": {"bulk_modulus_GPa": 25.4, "shear_modulus_GPa": 15.2, "young_modulus_GPa": 38.1, "poisson_ratio": 0.25, "elastically_stable": true, "elastic_constants_GPa": {"C11": 31.5, "C12": 17.1, "C13": 10.4, "C22": 131, "C23": 11.2, "C33": 35.0, "C44": 10.4, "C55": 11.2, "C66": 14.8, "C15": 2.9, "C25": 7.0, "C35": 4.0, "C46": 3.6}, "density_g_per_cm3": 4.97, "hydrostatic_bulk_modulus_GPa": 20.2, "bulk_modulus_bounds_GPa": [20.2, 30.6], "shear_modulus_bounds_GPa": [12.6, 17.9], "universal_anisotropy_index": 2.6, "bulk_over_shear_modulus": 1.67, "young_moduli_along_x_y_z_GPa": [26.8, 119, 30.6], "linear_compressibilities_along_x_y_z_per_TPa": [24.0, 3.46, 22.2], "longitudinal_sound_speed_km_per_s": 3.03, "transverse_sound_speed_km_per_s": 1.75, "mean_sound_speed_km_per_s": 1.94, "debye_temperature_K": 231, "minimum_lattice_thermal_conductivity_W_per_m_K": 0.58}, "ground_state": {"method": "r²SCAN", "program": "dft", "energy_above_hull_meV_per_atom": 0, "magnetic_order": "none"}, "notes_on_the_results": {"notes": ["The crystal is so anisotropic that its polycrystal's moduli are only a rough guide."]}, "run_times": {"this_property": ["r²SCAN relaxation in a fixed cell for the elastic constants, 9 runs (12 atoms, 108 k-points): from 9 s (2 steps) to 31 s (8 steps) on 16 vCPUs (AMD EPYC), summing to 2.9 min."]}}